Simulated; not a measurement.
{"formula": "YCu5Al7", "space_group": "Imm2", "property": "orbital make-up of the electronic states", "method": {"name": "r²SCAN, with Löwdin's projections of the states", "program": "our DFT code", "known_error": "In our tests on 61 crystals, our DFT code and VASP agreed within 0.05 eV on a centre and 1 point on a share nine times in ten, but another choice of orbitals often changes a share by 10 to 60% of itself, and typically moves a centre by 0.1 eV, or by 0.3 for an early metal's d and 0.7 for a metal's p."}, "notes": ["Our DFT code projects the states on free atoms' orbitals, made orthogonal by Löwdin's method, and our own script averages over energy, so counts and shares are approximate.", "A shell's centre is the mean energy of the middle 80% of its filled states, over all its element's atoms, and its marks are the means around their 10% and 90% points. Its count includes its share of the bonds, so a formally empty shell has one too.", "Energies are from the Fermi level, and states are counted down to −12 eV, or −17 for Y 4d and Al 3p. A shell may have gaps between its marks, so its centre is a mean and needn't be a level. Weight in a distant band can pull a mark far out, and the centre too.", "Densities of states are of both spins, and are converged to about 5%, except beside narrow peaks and in dips. Those at the Fermi level are averaged over about 0.1 eV, so beside a steep edge they take in its tail.", "The rest of the states lies in shells that aren't named, such as most elements' outer s, or in no orbital, as between the atoms. Most metals' empty p shells aren't projected on, so their neighbours' counts and shares take in part of that weight.", "The d shell of Y is wide enough to take in part of the neighbours' states, so its weight in the filled states and at the Fermi level can be too high."], "structure": {"cell": {"a": 5.074, "b": 8.678, "c": 8.626}, "sites": [["Y", "2a", 0, 0, 0], ["Cu", "2b", 0, 0.5, 0.2732], ["Cu", "8e", 0.2486, 0.2526, 0.7475], ["Al", "2a", 0, 0, 0.3501], ["Al", "2a", 0, 0, 0.655], ["Al", "2b", 0, 0.5, 0.7265], ["Al", "4d", 0, 0.2899, 0.4924], ["Al", "4d", 0, 0.3481, 0.0074]], "relaxed_in": "r²SCAN", "starting_structure": "a calculated one from the Materials Project"}, "values": {"filled_shells": {"Y 4d": {"electrons_per_atom": 2.6, "centre_eV": -2.6, "lower_mark_eV": -6.5, "upper_mark_eV": -0.5}, "Cu 3d": {"electrons_per_atom": 9.7, "centre_eV": -4.0, "lower_mark_eV": -5.2, "upper_mark_eV": -2.8}, "Al 3p": {"electrons_per_atom": 2.4, "centre_eV": -4.11, "lower_mark_eV": -8.3, "upper_mark_eV": -1.0}}, "states_at_the_fermi_level_per_eV_per_atom": 0.23, "mean_states_per_eV_per_atom_in_ranges_from_the_fermi_level": {"−1.5 to 0 eV": 0.29, "−0.3 to 0 eV": 0.24, "0 to 0.3 eV": 0.21, "0 to 1.5 eV": 0.29}, "shares_at_the_fermi_level_percent": {"Al 3p": 47, "Y 4d": 18, "Cu 3d": 11, "the rest": 24}, "states_at_the_fermi_level_per_eV_per_atom_of_its_element": {"Y 4d": 0.55, "Cu 3d": 0.068, "Al 3p": 0.2}}, "ground_state": {"method": "r²SCAN", "program": "our DFT code", "energy_above_hull_meV_per_atom": 0, "magnetic_order": "none"}, "notes_on_the_results": {"notes": ["Within 1.5 eV of the Fermi level the density of states, per eV and atom and averaged over about 0.1 eV, is highest (0.47) at +1.35 eV. Within 1.5 eV of the Fermi level it is lowest (0.20) at +0.20 eV."]}, "run_times": {"this_property": ["Our DFT code, r²SCAN single point with density of states (13 atoms, 8×8×8 k-mesh, 15×15×15 k-mesh for the density of states): 92 s on 16 vCPUs (AMD EPYC)."]}}